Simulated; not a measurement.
{"property": "how strain changes a point defect's energies", "host": "bcc Ta", "formula": "Ta", "defect": "Ag on a site of Ta", "symbol": "Ag_Ta", "method": "Plane-wave PAW DFT, in a supercell of 128 sites with 6×6×6 k-points, Methfessel–Paxton smearing of 0.2 eV and the defect's own symmetry, at 0 K and without vibrations, dispersion or spin–orbit coupling. It started on that site and was rattled and relaxed, and no other site was searched. PBEsol relaxed the atoms to 0.005 eV/Å without strain, and to 0.01 at each strain of the series. r²SCAN and RPBE each moved the atoms again, without strain. Each method has its own lattice and elastic constants, and its cutoff's middle is 390 eV in PBEsol, 450 eV in r²SCAN and 390 eV in RPBE. Each relaxed cell was searched for lower electronic states of that symmetry. A strained one starts from the unstrained structure and magnetic order, so another form may come lower under strain. Dipoles come from the stress less the perfect supercell's, averaged over the defect's own symmetry.", "known_error": "On about 4×4×4 k-points the main method (PBEsol, or RPBE in Fe, Co and Ni) missed 63 measured volumes of solutes and vacancies in elemental metals by just over 25% of their mean size on average, with every clear sign right, which narrowly fails a mark that was set beforehand. It was worst in iron and for both vacancies that were checked, whose contractions came out about twice the measured ones. No compound was checked. The series' departures from straight lines depend on the k-mesh, and are unsure.", "definitions": "Strain and stress are positive in tension. The conventional cell's a lies along x and its b in the plane of x and y, and tensors are listed as xx, yy, zz, yz, xz and xy. The elastic dipole is minus the formation energy's slope in the strain, with the atoms' chemical potentials fixed. The relaxation volume is that energy's slope in the pressure, where 1 Å³ is 6.24 meV/GPa. It's the crystal's change of volume at a fixed number of sites. An atom's listed neighbours are only its nearest, and may leave out bonds that are over about a tenth longer. Under biaxial strain the crystal is a film on the named plane with a free face, and under uniaxial stress a bar along the named direction with free sides, both by linear elasticity.", "notes": [], "host_crystal": {"space_group": "Im-3m", "a_b_c_Å": {"PBEsol": [3.281, 3.281, 3.281], "r²SCAN": [3.304, 3.304, 3.304], "RPBE": [3.339, 3.339, 3.339]}, "volume_per_atom_Å3": {"PBEsol": 17.65, "r²SCAN": 18.04, "RPBE": 18.61}, "bulk_modulus_GPa": {"PBEsol": 206, "r²SCAN": 201, "RPBE": 186}, "elastic_constants_in_PBEsol_GPa": {"C11": 286, "C12": 166, "C44": 77}}, "structure_in_PBEsol": {"point_group_within_0.04_Å": "m-3m", "in_words": "One Ag has 8 Ta at 2.88 Å, and lies on a site of Ta, which in the perfect crystal has 8 neighbours at a mean 2.84 Å.", "nearest_atoms_Å": ["Ag 0.00 0.00 0.00", "Ta 1.67 1.67 -1.67", "Ta -1.67 -1.67 1.67", "Ta -1.67 -1.67 -1.67", "Ta -1.67 1.67 -1.67", "Ta 1.67 1.67 1.67", "Ta 1.67 -1.67 -1.67", "Ta 1.67 -1.67 1.67", "Ta -1.67 1.67 1.67"]}, "Bader_charges_and_volumes_in_PBEsol": "Ag -0.96 e and 19.3 Å³", "elastic_dipole_eV": {"PBEsol": [-1.4, -1.4, -1.4, 0.0, 0.0, 0.0], "r²SCAN": [-1.5, -1.5, -1.5, 0.0, 0.0, 0.0], "RPBE": [-0.7, -0.7, -0.7, 0.0, 0.0, 0.0]}, "relaxation_volume_Å3": {"PBEsol": -1.1, "r²SCAN": -1.2, "RPBE": -0.6}, "slopes_of_the_formation_energy": {"meV_per_%_of_biaxial_strain": {"(1 1 0)": {"PBEsol": 14, "r²SCAN": 14, "RPBE": 7}}, "meV_per_%_of_strain_under_uniaxial_stress": {"[1 0 0]": {"PBEsol": 4, "r²SCAN": 4, "RPBE": 2}}}, "agreement_of_the_methods": "Each of the defect's volumes and slopes has 3 methods. Of the 2 that aren't close to zero, they agree on every sign, and their range is a median 47% of the largest size.", "series_in_PBEsol": {"hydrostatic_pressure": {"volume_change_%": [-1.5, 0.0, 1.5], "pressure_GPa": [3.18, 0.0, -3.0], "defect": {"change_in_formation_energy_meV": [-23, 0, 19], "mean_distance_from_Ag_to_its_8_nearest_Ta_Å": [2.866, 2.884, 2.903]}}, "biaxial_strain_on_(1 1 0)": {"strain_%": [-2.0, -1.0, 0.0, 1.0, 2.0], "stress_GPa": [-6.45, -3.11, 0.0, 2.81, 5.25], "volume_change_per_unit_strain": 0.96, "defect": {"change_in_formation_energy_meV": [-36, -16, 0, 11, 18], "mean_distance_from_Ag_to_its_8_nearest_Ta_Å": [2.86, 2.873, 2.884, 2.896, 2.906]}}, "uniaxial_stress_along_[1 0 0]": {"strain_%": [-1.0, 0.0, 1.0], "stress_GPa": [-1.66, 0.0, 1.61], "volume_change_per_unit_strain": 0.26, "defect": {"change_in_formation_energy_meV": [-5, 0, 2], "mean_distance_from_Ag_to_its_8_nearest_Ta_Å": [2.881, 2.884, 2.888]}}}, "run_times": ["PBEsol relaxation, in the DFT code (128 atoms): 120 s on 32 vCPUs (Intel Xeon).", "PBEsol relaxation and search for lower states of the perfect supercell, in the DFT code (128 atoms): 123 s on 32 vCPUs (AMD EPYC).", "PBEsol relaxation and search for lower states, in the DFT code (128 atoms): 871 s on 32 vCPUs (AMD EPYC 9755).", "PBEsol relaxations and searches for lower states under strain of the perfect supercell, in the DFT code, 3 runs (128 atoms): 315 to 1,614 s each on 32 vCPUs (AMD EPYC).", "PBEsol relaxations and searches for lower states under strain, in the DFT code, 3 runs (128 atoms): 1,172 to 2,763 s each on 32 vCPUs (AMD EPYC, Intel Xeon).", "r²SCAN relaxation and search for lower states of the perfect supercell, in the DFT code (128 atoms): 304 s on 32 vCPUs (AMD EPYC).", "r²SCAN relaxation and search for lower states, in the DFT code (128 atoms): 816 s on 32 vCPUs (Intel Xeon).", "RPBE relaxation and search for lower states of the perfect supercell, in the DFT code (128 atoms): 116 s on 32 vCPUs (AMD EPYC).", "RPBE relaxation and search for lower states, in the DFT code (128 atoms): 1,633 s on 32 vCPUs (Intel Xeon)."]}